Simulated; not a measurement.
{"material": "NbPd3", "structure_type": "space group I4/mmm", "space_group": "I4/mmm (139)", "method": "Plane-wave PAW DFT, on a perfect, fully ordered crystal. r²SCAN, PBEsol and RPBE each relaxed it at 0 K within its space group, and searched its primitive cell for a lower electronic or magnetic state. Each keeps its own lattice. The main method is r²SCAN, whose lattice and moments any further method takes, with no such search. Spin–orbit coupling is left out unless it's named. Each film or square line is a flawless single crystal at 295 K, with the bulk's bands, and with walls that are assumed to scatter every electron diffusely. Grain boundaries, liners, surface states and confinement are left out, so the narrowest widths only show that model's limit. It's solved in the relaxation-time approximation, in which each state takes the transport time of the nearest patch of the Fermi surface in the bulk's full Boltzmann solution for scattering by phonons. A mean is over 192 evenly spread orientations, as for long grains in series.", "lab_check": "This model passed its lab check on elemental metals' films. With diffuse faces the main method differed from 16 measured rises in resistivity of thin single-crystal films, of 6 elemental metals and nearly all from one laboratory, by 39% on average (12 too low), where our limit for passing is 50%, and gave about half of the one magnet's. It differed from 12 less certain values by a factor of 1.5 on average. An earlier study of this model missed a stricter limit on more films. Lines are unchecked. No compound has a firm check.", "conventional_cell_by_method": {"r²SCAN": {"a_A": 3.9014, "c_A": 8.0256}, "PBEsol": {"a_A": 3.8777, "c_A": 7.9644}, "RPBE": {"a_A": 3.9582, "c_A": 8.135}}, "primitive_cell_in_r²SCAN": {"vectors_A": [[-1.9507, 1.9507, 4.0128], [1.9507, -1.9507, 4.0128], [1.9507, 1.9507, -4.0128]], "fractional_sites": [["Nb", 0.0, 0.0, 0.0], ["Pd", 0.5, 0.5, 0.0], ["Pd", 0.75, 0.25, 0.5], ["Pd", 0.25, 0.75, 0.5]]}, "largest_difference_from_a_fuller_solution_on_the_Cartesian_axes_at_5_to_20_nm_percent": {"r²SCAN": 2.5, "PBEsol": 2.7, "RPBE": 2.9, "r²SCAN with spin–orbit coupling": 2.6}, "widths_nm": [2, 3, 4, 5, 7, 10, 15, 20, 30, 50], "mean_resistivity_uohm_cm": {"r²SCAN": {"bulk": 13.9, "film": [46.9, 37.2, 32.0, 28.7, 24.7, 21.6, 19.0, 17.7, 16.4, 15.3], "line": [87.7, 63.7, 51.5, 44.1, 35.6, 29.1, 23.9, 21.3, 18.8, 16.7]}, "PBEsol": {"bulk": 13.0, "film": [44.4, 35.2, 30.2, 27.0, 23.3, 20.3, 17.9, 16.6, 15.3, 14.4], "line": [83.7, 60.6, 49.0, 41.9, 33.7, 27.5, 22.5, 20.1, 17.6, 15.7]}, "RPBE": {"bulk": 15.6, "film": [49.8, 39.7, 34.2, 30.8, 26.7, 23.4, 20.8, 19.5, 18.1, 17.0], "line": [91.2, 66.6, 54.1, 46.5, 37.8, 31.1, 25.8, 23.2, 20.5, 18.5]}, "r²SCAN with spin–orbit coupling": {"bulk": 13.9, "film": [47.0, 37.3, 32.0, 28.7, 24.8, 21.6, 19.1, 17.7, 16.4, 15.4], "line": [87.9, 63.8, 51.6, 44.2, 35.6, 29.1, 24.0, 21.4, 18.8, 16.8]}}, "least_and_most_of_the_orientations_tried_in_r²SCAN_uohm_cm": {"film": {"5 nm": [20.0, 43.3], "10 nm": [16.0, 31.9], "20 nm": [13.7, 25.6]}, "line": {"5 nm": [29.8, 70.8], "10 nm": [21.0, 45.1], "20 nm": [16.2, 31.9]}}, "by_top_face_in_r²SCAN_uohm_cm": {"(001), with the current along [100]": {"film": {"5 nm": 21.7, "10 nm": 16.8, "20 nm": 14.0}, "line": {"5 nm": 29.8, "10 nm": 21.0, "20 nm": 16.2}}, "(001), with the current at right angles to [100]": {"film": {"5 nm": 21.7, "10 nm": 16.8, "20 nm": 14.0}, "line": {"5 nm": 29.8, "10 nm": 21.0, "20 nm": 16.2}}, "(100), with the current along [010]": {"film": {"5 nm": 20.1, "10 nm": 16.1, "20 nm": 13.7}, "line": {"5 nm": 29.8, "10 nm": 21.0, "20 nm": 16.2}}, "(100), with the current at right angles to [010]": {"film": {"5 nm": 43.3, "10 nm": 31.9, "20 nm": 25.6}, "line": {"5 nm": 70.8, "10 nm": 45.1, "20 nm": 31.9}}, "(110), with the current along [1-11]": {"film": {"5 nm": 38.5, "10 nm": 28.0, "20 nm": 22.3}, "line": {"5 nm": 55.7, "10 nm": 36.3, "20 nm": 26.3}}, "(110), with the current at right angles to [1-11]": {"film": {"5 nm": 32.0, "10 nm": 23.2, "20 nm": 18.4}, "line": {"5 nm": 42.8, "10 nm": 28.3, "20 nm": 20.9}}, "(101), with the current along [010]": {"film": {"5 nm": 20.0, "10 nm": 16.0, "20 nm": 13.7}, "line": {"5 nm": 29.9, "10 nm": 21.0, "20 nm": 16.2}}, "(101), with the current at right angles to [010]": {"film": {"5 nm": 36.8, "10 nm": 27.8, "20 nm": 22.8}, "line": {"5 nm": 61.6, "10 nm": 39.7, "20 nm": 28.4}}, "(111), with the current along [1-10]": {"film": {"5 nm": 25.5, "10 nm": 18.5, "20 nm": 14.8}, "line": {"5 nm": 37.2, "10 nm": 24.1, "20 nm": 17.5}}, "(111), with the current at right angles to [1-10]": {"film": {"5 nm": 40.7, "10 nm": 30.0, "20 nm": 24.1}, "line": {"5 nm": 65.8, "10 nm": 42.2, "20 nm": 30.0}}}, "mean_resistivity_of_a_10_nm_line": {"range_across_methods_as_percent_of_their_mean": 12.0, "over_copper's_in_the_same_functional": {"r²SCAN": 3.58, "PBEsol": 3.42, "RPBE": 3.58, "r²SCAN with spin–orbit coupling": 3.59}}, "mean_resistivity_of_a_5_nm_line": {"range_across_methods_as_percent_of_their_mean": 11.0, "over_copper's_in_the_same_functional": {"r²SCAN": 3.04, "PBEsol": 2.92, "RPBE": 3.02, "r²SCAN with spin–orbit coupling": 3.05}}, "run_times": ["r²SCAN relaxation of the crystal, with a search for lower electronic states, in the DFT code (4 atoms): 391 s on 32 vCPUs (AMD EPYC 9755).", "PBEsol relaxation of the crystal, with a search for lower electronic states, in the DFT code (4 atoms): 197 s on 32 vCPUs (Intel Xeon).", "RPBE relaxation of the crystal, with a search for lower electronic states, in the DFT code (4 atoms): 144 s on 32 vCPUs (Intel Xeon).", "r²SCAN phonons and phonon-limited resistivity, in the DFT code (4 atoms): 2,444 s on 32 vCPUs (Intel Xeon).", "PBEsol phonons and phonon-limited resistivity, in the DFT code (4 atoms): 1,555 s on 32 vCPUs (AMD EPYC 9755).", "RPBE phonons and phonon-limited resistivity, in the DFT code (4 atoms): 994 s on 32 vCPUs (Intel Xeon).", "r²SCAN with spin–orbit coupling phonons and phonon-limited resistivity, in the DFT code (4 atoms): 7,793 s on 32 vCPUs (AMD EPYC)."]}